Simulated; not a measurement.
{"formula": "K6Fe3Br14", "space_group": "P1", "property": "Bader charges", "method": {"name": "r²SCAN+U+rVV10 (U = 2.5 eV on Fe), with Bader's analysis of the density", "program": "our DFT code", "known_error": "In our tests on over 100 crystals, our DFT code's and VASP's mean charges of an element differed by 0.01 e in the median, and by about 0.3 e at most, in perchlorates, where our DFT code's match a calculation with all the electrons."}, "notes": ["Sites are numbered by element in the order of the structure's list, and are given only where an element's atoms differ by 0.05 e or more.", "A Bader charge is not an oxidation state: in a salt it's usually smaller, and in an alloy it also counts how the atoms share the space.", "Our own script averages the atoms' charges, and gives any maximum of the density on a bond between two like atoms of a non-metal or metalloid to those atoms.", "The remaining notes are on the crystal's structure and ground state.", "The crystal's structure is within 0.1 Å of space group P3.", "In our tests on five chlorides and bromides, the gap in r²SCAN with a U was up to 1.5 eV too narrow.", "r²SCAN+U+rVV10 can choose the wrong magnetic order, or give one to a crystal that really has none.", "With a U, an order of the d orbitals can distort a crystal far more than it really does."], "caution": "The crystal's structure or ground state is in some doubt; see the notes after the results.", "structure": {"cell": {"a": 6.586, "b": 11.348, "c": 11.359, "alpha": 119.87, "beta": 90.1, "gamma": 90.17}, "sites": [["K", "1a", 0, 0, 0], ["K", "1a", 0.0001, 0.0752, 0.5984], ["K", "1a", 0.0149, 0.6, 0.5239], ["K", "1a", 0.5418, 0.3633, 0.1518], ["K", "1a", 0.5418, 0.4453, 0.7347], ["K", "1a", 0.5419, 0.8636, 0.2363], ["Fe", "1a", 0.1079, 0.5582, 0.0402], ["Fe", "1a", 0.2337, 0.2236, 0.3735], ["Fe", "1a", 0.5887, 0.8915, 0.707], ["Br", "1a", 0.0127, 0.0067, 0.2884], ["Br", "1a", 0.0149, 0.3099, 0.2424], ["Br", "1a", 0.0154, 0.3559, 0.59], ["Br", "1a", 0.2182, 0.897, 0.7111], ["Br", "1a", 0.2278, 0.335, 0.9066], ["Br", "1a", 0.2311, 0.6464, 0.2632], ["Br", "1a", 0.232, 0.6924, 0.9512], ["Br", "1a", 0.452, 0.0913, 0.1579], ["Br", "1a", 0.4521, 0.1397, 0.5066], ["Br", "1a", 0.4568, 0.438, 0.4564], ["Br", "1a", 0.7103, 0.1282, 0.8496], ["Br", "1a", 0.715, 0.7946, 0.4717], ["Br", "1a", 0.7166, 0.7459, 0.7957], ["Br", "1a", 0.7478, 0.559, 0.0407]], "relaxed_in": "r²SCAN+U+rVV10 (U = 2.5 eV on Fe)", "starting_structure": "a calculated one from the Alexandria database"}, "values": {"mean_charges_e": {"K": 0.85, "Fe": 1.37, "Br": -0.66}, "charges_of_unlike_sites_e": {"Fe1": 1.42, "Fe2": 1.5, "Fe3": 1.2, "Br1": -0.68, "Br2": -0.68, "Br3": -0.68, "Br4": -0.72, "Br5": -0.56, "Br6": -0.57, "Br7": -0.57, "Br8": -0.67, "Br9": -0.67, "Br10": -0.66, "Br11": -0.72, "Br12": -0.72, "Br13": -0.72, "Br14": -0.61}, "mean_basin_volumes_Å3": {"K": 21.5, "Fe": 12.4, "Br": 40.4}}, "ground_state": {"method": "r²SCAN+U+rVV10", "program": "our DFT code", "energy_above_hull_meV_per_atom": 7, "magnetic_order": "ferrimagnetic", "kind_of_order_is_decided_in_this_method": false}, "notes_on_the_results": {"notes": ["The remaining notes are on the crystal's structure and ground state.", "The crystal's relaxation began in space group P3 with 23 atoms in the primitive cell, and didn't keep that symmetry.", "The magnetic order is undecided, since the lowest states are too close to rank with confidence."]}, "run_times": {"this_property": ["Our DFT code, r²SCAN+U+rVV10 single point with Bader charges (23 atoms, 80 k-points, spin-polarised): 4.0 min on 16 vCPUs (Intel Xeon)."]}}